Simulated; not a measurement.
{"formula": "SnTe2", "space_group": "P2_1/m", "property": "plasma frequency and Fermi velocity", "method": {"name": "r²SCAN+rVV10", "program": "The DFT code and BoltzTraP2 26.3.1", "known_error": "In our tests on 28 metals, its plasma frequencies missed the measured ones by 13% in the median and were mostly too high, most of all in the magnets Fe and FeSn, at 1.7 and 2.6 times the measured."}, "notes": ["BoltzTraP2 interpolated the bands from 5828 irreducible k-points. The sums over the Fermi surface are at 300 K, without spin–orbit coupling. The plasma frequency is Drude's, unscreened. All electrons are taken to have one mean free path λ, which isn't calculated. Correlations that make electrons heavier are left out."], "values": {"plasma_frequency_eV": 2.19, "rms_fermi_velocity_1e5_m_per_s": 5.4, "resistivity_times_mean_free_path_1e-16_ohm_m2": 61.9, "lowest_plasma_frequency_eV": 0.83, "highest_plasma_frequency_eV": 3.0, "resistivity_times_mean_free_path_along_best_axis_1e-16_ohm_m2": 34.6, "resistivity_times_mean_free_path_along_worst_axis_1e-16_ohm_m2": 326}, "structure": {"cell": {"a": 6.234, "b": 4.261, "c": 7.416, "beta": 100.94}, "sites": [["Sn", "2e", 0.0328, 0.25, 0.237], ["Te", "2e", 0.2659, 0.25, 0.9255], ["Te", "2e", 0.6748, 0.25, 0.5383]], "relaxed_in": "r²SCAN+rVV10", "starting_structure": "a calculated one from the Open Quantum Materials Database"}, "ground_state": {"method": "r²SCAN+rVV10", "program": "dft", "energy_above_hull_meV_per_atom": 48, "magnetic_order": "none"}, "notes_on_the_results": {"notes": ["The plasma frequency is 3.00 eV along b, 2.17 at 15° from the normal to the bc plane and 0.83 at 15° from c, with a root mean square of 2.19. On their own k-mesh, these sums have 0.20 states per eV and atom at the Fermi level.", "The resistivity times λ is 34.6 × 10⁻¹⁶ Ω m² along b, 60.7 at 19° from the normal to the bc plane and 326 at 19° from c, with a harmonic mean of 61.9.", "The remaining notes are on the crystal's structure and ground state.", "Another structure of this formula, one built by analogy with a form of SnS₂, in space group P6_3mc, lies 5 meV per atom below the crystal."]}, "run_times": {"this_property": ["r²SCAN+rVV10 single point with band energies, 11 runs (6 atoms, 240 k-points): from 9 s (bands at 320 k-points) to 40 s (bands at 2,156 k-points) on 16 vCPUs (AMD EPYC), summing to 3.5 min.", "BoltzTraP2, band interpolation and Boltzmann transport, 4 runs (6 atoms, 4 bands): from 2 s (109 irreducible k-points) to 21 s (2,156 irreducible k-points) on 4 vCPUs (AMD EPYC), summing to 31 s.", "BoltzTraP2, band interpolation and Boltzmann transport (6 atoms, 4 bands, 5,828 irreducible k-points): 89 s on 32 vCPUs (AMD EPYC).", "Together these used 1.7 vCPU-hours."]}}